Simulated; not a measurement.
{"formula": "La4SnSeS2", "space_group": "P2/m", "property": "Bader charges", "method": {"name": "r²SCAN+rVV10, with Bader's analysis of the density", "program": "our DFT code", "known_error": "In our tests on over 100 crystals, our DFT code's and VASP's mean charges of an element differed by 0.01 e in the median, and by about 0.3 e at most, in perchlorates, where our DFT code's match a calculation with all the electrons."}, "notes": ["Sites are numbered by element in the order of the structure's list, and are given only where an element's atoms differ by 0.05 e or more.", "A Bader charge is not an oxidation state: in a salt it's usually smaller, and in an alloy it also counts how the atoms share the space.", "Our own script averages the atoms' charges, and gives any maximum of the density on a bond between two like atoms of a non-metal or metalloid to those atoms.", "Electrons between the atoms, as in an electride, count as an atom's unless the density has a maximum there.", "The values leave out spin–orbit coupling."], "structure": {"cell": {"a": 7.464, "b": 4.334, "c": 7.486, "beta": 109.63}, "sites": [["La", "2m", 0.2634, 0, 0.7515], ["La", "2n", 0.2667, 0.5, 0.2601], ["Sn", "1a", 0, 0, 0], ["Se", "1f", 0, 0.5, 0.5], ["S", "1e", 0.5, 0.5, 0], ["S", "1g", 0.5, 0, 0.5]], "relaxed_in": "r²SCAN+rVV10", "starting_structure": "a calculated one from the Alexandria database"}, "values": {"mean_charges_e": {"La": 1.56, "Sn": -1.74, "Se": -1.45, "S": -1.53}, "charges_of_unlike_sites_e": {"La1": 1.59, "La2": 1.54}, "mean_basin_volumes_Å3": {"La": 23.6, "Sn": 40.9, "Se": 33.6, "S": 29.5}}, "ground_state": {"method": "r²SCAN+rVV10", "program": "our DFT code", "energy_above_hull_meV_per_atom": 34, "magnetic_order": "none"}, "run_times": {"this_property": ["Our DFT code, r²SCAN+rVV10 single point with Bader charges (8 atoms, 384 k-points): 18 s on 16 vCPUs (AMD EPYC)."]}}